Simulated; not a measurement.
{"formula": "Pd2Ga", "space_group": "Pnma", "property": "relaxed structure and ground state", "method": {"name": "PBE+D3", "program": "dft", "in_general": "The crystal is relaxed with density functional theory in a plane-wave PAW code, using PBE+D3, with spin. That is PBE, a GGA functional, with the D3(BJ) correction for dispersion forces. DFT starts from a learned potential's guess (PET-MAD or PET-OMat) where that lies near the starting structure, and from the starting structure too where the guess goes far. A few collinear magnetic orders are tried wherever a moment survives, and the relaxation keeps the starting symmetry unless such an order lowers it. All this is at 0 K, for perfectly ordered crystals, without zero-point energy, spin–orbit coupling or a Hubbard U."}, "values": {"volume_Å3_per_atom": 14.44, "density_g_per_cm3": 10.83, "formation_energy_eV_per_atom": -0.662, "band_gap_eV": 0.0, "magnetic_order": "none"}, "structure": {"cell": {"a": 5.476, "b": 4.062, "c": 7.789}, "sites": [["Pd", "4c", 0.0419, 0.25, 0.2103], ["Pd", "4c", 0.1652, 0.25, 0.5667], ["Ga", "4c", 0.2009, 0.25, 0.8934]], "relaxed_in": "PBE+D3", "starting_structure": "a measured one from the Crystallography Open Database", "before_relaxation": {"space_group": "Pnma", "cell": {"a": 5.483, "b": 4.056, "c": 7.786}, "sites": [["Pd", "4c", 0.0429, 0.25, 0.2106], ["Pd", "4c", 0.1651, 0.25, 0.5666], ["Ga", "4c", 0.2016, 0.25, 0.8932]]}}, "measured": ["Measured at 295 K: a = 5.483 Å, b = 4.056 Å and c = 7.786 Å (Kovnir et al., Zeitschrift für Kristallographie - New Crystal Structures 223, 7, 2008; COD 8102983). The relaxed volume is 0.1% larger. In the measured cell, the relaxed fractional coordinates put every atom within 0.01 Å of its measured place."], "notes_on_the_results": {"notes": ["Relaxed Pd₂Ga: space group Pnma, 12 atoms in the primitive cell, 14.44 Å³ per atom, 10.83 g/cm³", "Neighbours: Pd1 has 5 Ga (2 at 2.56, 1 at 2.62 and 2 at 2.85 Å) and 8 Pd at 2.81 to 2.99 Å. Pd2 has 5 Ga (3 at 2.55, 1 at 2.56 and 1 at 2.95 Å) and 8 Pd at 2.82 to 2.99 Å. Ga has 10 Pd at 2.55 to 2.95 Å. The shortest Ga–Ga distance is 3.42 Å.", "Formation energy: −0.662 eV per atom, from fcc Pd (space group Fm-3m) and α-Ga (space group Cmce).", "Magnetism: no moments. No lower state came from starting with parallel spins.", "Band gap (PBE+D3): none, so it is a metal. The density of states at the Fermi level, averaged over about 0.1 eV, is 0.42 per eV per atom."]}, "run_times": {"this_calculation": ["PBE+D3 single point, 5 runs (12 atoms): from 6 s (200 k-points, light settings) to 15 s (504 k-points) on 4 vCPUs (AMD EPYC), summing to 48 s.", "PBE+D3 relaxation, 2 runs (12 atoms, 5 steps): 6 s (210 k-points) and 10 s (504 k-points) on 16 vCPUs (AMD EPYC).", "PBE+D3 single point with band energies (12 atoms, 280 k-points, bands at 240 k-points): 8 s on 16 vCPUs (AMD EPYC).", "s-dftd3, D3 dispersion energies at several volumes (12 atoms): 1 s on 4 vCPUs (Intel Xeon).", "Together these used 9.7 vCPU-minutes."]}}